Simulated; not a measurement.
{"formula": "Ra3Bi2O6", "space_group": "I4/mmm", "property": "refractive index and optical absorption", "method": {"name": "r²SCAN by independent particles, moved to HSE06's gap, without excitons, local fields, phonons or spin–orbit coupling", "program": "dft", "known_error": "In our tests on 54 crystals with direct gaps over 1.2 eV, it missed the refractive index measured below the gap by 3% on average, while Abbe numbers were about a quarter too high, and absorption near the edge was often only half the measured."}, "notes": ["If p, d or f levels of Bi form a band edge, spin–orbit coupling mixes them, which can brighten a weak or forbidden transition, though not one that parity forbids.", "The onsets share the error of HSE06's gap. In our tests on 150 semiconductors to which it gave 1 to 4 eV, HSE06 missed the measured gap by 0.3 eV on average, and was up to about 1 eV too narrow in ionic ones.", "Coordinates of k are in the reciprocal axes of the conventional cell.", "The remaining notes are on the crystal's structure and ground state.", "Nearly all the compounds of Ra from which the hull is built are copies of like elements' compounds, so a missing competing phase is likelier than usual."], "caution": "Some of these results are doubtful; see the notes after them.", "values": {"refractive_index_at_long_wavelengths": 2.33, "electronic_permittivity": 5.45, "refractive_index_at_589_nm": 2.55, "refractive_index_at_589_nm_by_polarisation": {"across c": 2.65, "along c": 2.34}, "birefringence_at_long_wavelengths": 0.128, "birefringence_at_589_nm": 0.31, "abbe_number": null, "onset_of_direct_absorption_at_1_per_μm_eV": 1.87, "onset_above_band_gap_eV": 0.58, "onset_of_direct_absorption_at_10_per_μm_eV": 2.92, "direct_absorption_at_589_nm_per_μm": 4.1, "efficiency_of_an_ideal_solar_cell_0.5_μm_thick_by_direct_absorption_percent": 15.8}, "structure": {"cell": {"a": 4.605, "c": 21.055}, "sites": [["Ra", "2a", 0, 0, 0], ["Ra", "4e", 0, 0, 0.1811], ["Bi", "4e", 0, 0, 0.4062], ["O", "4e", 0, 0, 0.307], ["O", "8g", 0, 0.5, 0.093]], "relaxed_in": "r²SCAN", "starting_structure": "a guess, made by putting other elements into another crystal's structure, with its cell estimated from like compounds, by learned potentials and a fit to DFT's volumes"}, "ground_state": {"method": "r²SCAN", "program": "dft", "energy_above_hull_meV_per_atom": 0, "magnetic_order": "none"}, "notes_on_the_results": {"notes": ["Every transition is moved up by 0.38 eV, which makes the least direct gap 1.85 eV, as in HSE06. The band gap in HSE06 is 1.29 eV, and without phonons nothing is absorbed between the two.", "The transition across r²SCAN's least direct gap, at a point near k = (0.44, 0.44, 0), is weak: its Kane energy 2|p|²/m is 0.26 eV, as a mean over polarisations (0.00 across c and 0.77 along c). The first transition at that point whose mean Kane energy is 1 eV or more lies 0.48 eV higher.", "The polarisations' onsets lie close together: their spread, from where one reaches 1 per μm to where all do, is 0.05 eV.", "Up to 9 eV, the mean ε₂, smoothed by 0.1 eV, has peaks of 3.5 at 3.0 eV, 5.4 at 4.0 eV, 4.3 at 5.3 eV and 5.2 at 6.4 eV.", "Light of 589 nm lies above the direct gap, so the index there is the real part of a complex one, which we haven't tested and which can change fast with the wavelength. The mean index doesn't rise from 656 nm to 486, where it is 2.69 and 2.65, so it has no Abbe number.", "Sunlight (AM1.5G) offers 36.2 mA/cm² above the band gap of 1.29 eV, of which a film 500 nm thick on a mirror, with no reflection at its front, absorbs 17.6 by direct transitions. With only the radiative loss of a perfect absorber with that gap, a film's efficiency would be 15.8%. With so indirect a gap a real film also absorbs with a phonon's help, as silicon does, and could be far more efficient.", "Spin–orbit coupling, which is left out, narrows the least direct gap by 0.39 eV, and may move the onsets by as much. The absorption at 589 nm could then be much stronger. A solar cell's efficiency could be far from this one.", "The remaining notes are on the crystal's structure and ground state.", "At its size, the gap in r²SCAN is typically 20 to 40% too narrow, by our tests, and can be under half the real one."]}, "run_times": {"this_property": ["HSE06 single point with band energies (11 atoms, 64 k-points, bands at 3 k-points): 25 s on 32 vCPUs (Intel Xeon).", "r²SCAN single point with independent-particle optics, 2 runs (11 atoms, 72 k-points): 25 s (1 k-point for the optics, 31 empty bands) and 3.4 min (59 empty bands, k·p interpolation between the k-points) on 4 vCPUs (Intel Xeon).", "Together these used 28 vCPU-minutes."]}}